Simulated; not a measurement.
{"formula": "TiMnPt2", "space_group": "Pmmm", "property": "magnetic ground state among collinear orders", "method": {"name": "r²SCAN", "program": "dft", "known_error": "On metals of V to Ni other than oxides and halides in our tests, it told rightly whether a magnet has a net moment or is an antiferromagnet in 82 of 96, made strong magnets' net moments 14% too large on average, and gave moments to 13 of 22 that have no magnetic order. Its competing phases and elements may have used any of our builds. Put on one zero, their energies agreed within 0.13 meV per atom in nine of ten, but about one magnetic run in fifty ended in another state."}, "notes": ["The moments are spins alone, and a site's is that within a sphere whose radius is about 0.4 of its atom's shortest bond.", "The values with spin–orbit coupling rest on a further run, with no atom moved and the spins started along c. All the others leave it out.", "Plain r²SCAN's moments in the antiferromagnetic metals that we tested were about right where the measured ones are large, but 1 to 2 μB too high where those are about 2 μB or less. Plain r²SCAN also gives moments, small or large, to many metals that have no magnetic order."], "caution": "Some of these results are doubtful; see the notes after them.", "structure": {"cell": {"a": 2.819, "b": 3.745, "c": 5.664}, "sites": [["Ti", "1a", 0, 0, 0], ["Mn", "1c", 0, 0, 0.5], ["Pt", "2t", 0.5, 0.5, 0.2531]], "relaxed_in": "r²SCAN", "starting_structure": "a calculated one from the Alexandria database"}, "values": {"magnetic_order": "antiferromagnetic", "kind_of_order_is_decided_in_this_method": true, "net_moment_μB_per_formula_unit": 0.0, "site_moments_μB": {"Ti": [0.39, -0.39], "Mn": [3.92, -3.92]}, "with_spin_orbit": {"sizes_of_spin_moments_μB": {"Ti": 0.33, "Mn": 3.93}}, "without_it_on_the_same_k_points": {"sizes_of_spin_moments_μB": {"Ti": 0.36, "Mn": 3.94}}, "list_of_orders_from_another_structure_or_filling": [{"order": "parallel spins", "energy_meV_per_magnetic_atom": 0}, {"order": "the ground state's order (spins opposed in half of the Mn–Mn pairs at 3.30 Å and none at 5.62 Å)", "energy_meV_per_magnetic_atom": 34}, {"order": "spins opposed in none of the Mn–Mn pairs at 3.30 Å and all at 5.62 Å", "energy_meV_per_magnetic_atom": 49}, {"order": "spins opposed in 1/4 of the Mn–Mn pairs at 3.30 Å and none at 5.62 Å", "energy_meV_per_magnetic_atom": 54}, {"order": "spins opposed in all of the Mn–Mn pairs at 3.30 Å and none at 5.62 Å", "energy_meV_per_magnetic_atom": 92}]}, "ground_state": {"method": "r²SCAN", "program": "dft", "energy_above_hull_meV_per_atom": 14}, "notes_on_the_results": {"notes": ["By their coarse meshes of k-points, the list's energies can be several meV off.", "The runs in the list of orders had another structure, spin state or filling of the orbitals than the ground state, so their energies don't measure the coupling of its spins.", "The crystal's relaxation began in space group P4/mmm with 4 atoms in the primitive cell, and didn't keep that symmetry.", "Spins are opposed in all of the Mn–Mn pairs at 2.82 Å and in none at 3.75 Å. The spins form alternating (100) layers, 2.8 Å apart.", "This is the lowest state found from seven collinear starts. The list's distances and energies, per Mn, are from rougher runs with fewer k-points, on the structure to which parallel spins first relaxed. With the two compared states relaxed and with the full k-points, this state lies 12.3 meV per Mn below the state whose large Mn spins are parallel. The list leaves out further states, from +99 up.", "This order ends lower than in the list, after a relaxation that strains the crystal by up to 15.8%.", "Parallel spins gain 143 meV per Mn by a distortion that changes the crystal's symmetry, to which an opposed order led, and the comparison allows for that."]}}